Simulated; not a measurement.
{"formula": "La3Ni3Zn", "space_group": "Cmcm", "property": "vacancy", "of": {"defect": "La vacancy", "site": ["La", "8f", 0, 0.2877, 0.1043], "charge": 0}, "method": {"name": "r²SCAN supercell, relaxed in a fixed cell", "program": "dft", "known_error": "In 25 pure metals the vacancy's energy was 0.3 eV from the measured one on average and up to 1.1 eV off; no alloy or metallic compound was checked, and of magnetic compounds only two oxides, whose O vacancies were 0.3 and 0.9 eV too high."}, "notes": ["It is in a supercell of 70 atoms that repeats every 10.1 Å.", "In the compound the chemical potential of La is at most its element's, and wherever it is lower, the vacancy costs less by as much.", "An element's sites are numbered in the order in which the structure lists them."], "structure": {"cell": {"a": 4.284, "b": 10.061, "c": 13.655}, "sites": [["La", "4c", 0, 0.0067, 0.25], ["La", "8f", 0, 0.2877, 0.1043], ["Ni", "4c", 0, 0.7034, 0.25], ["Ni", "8f", 0, 0.4286, 0.5829], ["Zn", "4a", 0, 0, 0]], "relaxed_in": "r²SCAN", "starting_structure": "a calculated one from the Materials Project"}, "values": {"formation_energy_with_its_atom_put_in_its_element_eV": 1.75, "the_same_with_no_atom_moved_eV": 2.59, "element_as": "double hcp La (space group P6_3/mmc)", "change_of_net_moment_muB": 0.0}, "ground_state": {"method": "r²SCAN", "program": "dft", "energy_above_hull_meV_per_atom": 0, "magnetic_order": "none"}, "notes_on_the_results": {"notes": ["Of the sites that DFT relaxed, the cheapest is La2.", "Relaxing moves the nearest atoms: 6 Ni by 0.05 to 0.24 Å outwards; 3 Zn by 0.06 Å outwards on average. One further La atom moves by 0.7 Å.", "A learned potential (PET-OMat) gave DFT its first guesses, and found no other low minimum by pushing the atoms around this vacancy. From the undistorted crystal, DFT reached the same energy. Also relaxed: La1, 0.05 eV higher (its largest move is Ni's 0.46 Å and its shortest new contact is La–La at 3.57 Å)."]}, "run_times": {"this_property": ["The learned potential PET-OMat, relaxations of a supercell with a vacancy (69 atoms, 2 defect positions): 46 s on 16 vCPUs (AMD EPYC).", "r²SCAN relaxation in a fixed cell, 5 runs (18 k-points): from 78 s (69 atoms, 5 steps) to 4.6 min (69 atoms, 8 steps) on 16 vCPUs, summing to 14 min.", "r²SCAN single point, 14 runs: from 1.7 min (69 atoms, 18 k-points) to 11 min (70 atoms, 120 k-points) on 16 vCPUs, summing to 83 min.", "r²SCAN single point (14 atoms, 90 k-points): 41 s on 4 vCPUs (Intel Xeon).", "Together these used 26 vCPU-hours.", "Its runs, timed or not, include those on the perfect crystal, but not any shared ones behind its element's energy."]}}